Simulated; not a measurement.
{"formula": "Y2Pd21Si6", "space_group": "Fm-3m", "property": "plasma frequency and Fermi velocity", "method": {"name": "r²SCAN", "program": "The DFT code and BoltzTraP2 26.3.1", "known_error": "In our tests on 28 metals, its plasma frequencies missed the measured ones by 13% in the median and were mostly too high, most of all in the magnets Fe and FeSn, at 1.7 and 2.6 times the measured."}, "notes": ["BoltzTraP2 interpolated the bands from 2024 irreducible k-points. The sums over the Fermi surface are at 300 K, without spin–orbit coupling. The plasma frequency is Drude's, unscreened. All electrons are taken to have one mean free path λ, which isn't calculated. Correlations that make electrons heavier are left out."], "structure": {"cell": {"a": 12.144}, "sites": [["Y", "8c", 0.25, 0.25, 0.25], ["Pd", "4a", 0, 0, 0], ["Pd", "32f", 0.3841, 0.3841, 0.3841], ["Pd", "48h", 0, 0.1724, 0.1724], ["Si", "24e", 0.2645, 0, 0]], "relaxed_in": "r²SCAN", "starting_structure": "a calculated one from the Alexandria database"}, "values": {"plasma_frequency_eV": 2.78, "rms_fermi_velocity_1e5_m_per_s": 2.94, "resistivity_times_mean_free_path_1e-16_ohm_m2": 21.8}, "ground_state": {"method": "r²SCAN", "program": "dft", "energy_above_hull_meV_per_atom": 1, "magnetic_order": "none"}, "notes_on_the_results": {"notes": ["On their own k-mesh, these sums have 0.53 states per eV and atom at the Fermi level."]}, "run_times": {"this_property": ["r²SCAN single point with band energies, 18 runs (29 atoms, 5×5×5 k-mesh): from 16 s (bands at 29 k-points) to 4.2 min (bands at 320 k-points) on 16 vCPUs, summing to 44 min.", "BoltzTraP2, band interpolation and Boltzmann transport, 7 runs (29 atoms, 7 bands): from 4 s (16 irreducible k-points) to 81 s (2,024 irreducible k-points) on 4 vCPUs (Intel Xeon), summing to 2.1 min.", "Together these used 12 vCPU-hours."]}}